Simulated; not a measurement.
{"formula": "Ag3BiSb2S6", "space_group": "P-1", "property": "refractive index and optical absorption", "method": {"name": "r²SCAN with spin–orbit coupling, by independent particles, with the shift that would give HSE06's gap without the coupling, and without excitons, local fields or phonons", "program": "dft", "known_error": "In our tests it missed 15 measured gaps of compounds of Tl, Pb or Bi by 0.4 eV on average, mostly too low, and eight refractive indices were 4% too high."}, "notes": ["Each transition is smeared by 0.1 eV, which limits how well an onset is placed.", "Local fields, which are strong in a molecule or a molecular ion, would lower the index most along its bonds, and can halve the birefringence.", "The remaining notes are on the crystal's structure and ground state.", "r²SCAN puts Cu's and Ag's filled d levels too high, so such a compound's gap is typically 0.6 to 1.1 eV too narrow, and can close.", "With spin–orbit coupling a gap in r²SCAN is usually too narrow, so it needn't be nearer the real one than the gap without."], "caution": "Some of these results are doubtful; see the notes after them.", "values": {"refractive_index_at_long_wavelengths": 3.18, "electronic_permittivity": 10.1, "refractive_index_at_589_nm": 4.0, "refractive_index_at_589_nm_by_polarisation": {"nearly perpendicular to the bc plane": 3.83, "at 37° from c": 3.95, "at 47° from b": 4.22}, "birefringence_at_long_wavelengths": 0.149, "birefringence_at_589_nm": 0.397, "abbe_number": null, "onset_of_direct_absorption_at_1_per_μm_eV": 1.71, "onset_above_band_gap_eV": 0.1, "onset_of_direct_absorption_at_10_per_μm_eV": 2.22, "direct_absorption_at_589_nm_per_μm": 6.6, "efficiency_of_an_ideal_solar_cell_0.5_μm_thick_by_direct_absorption_percent": 26.7}, "structure": {"cell": {"a": 7.84, "b": 8.352, "c": 8.956, "alpha": 100.04, "beta": 104.15, "gamma": 90.11}, "sites": [["Ag", "2i", 0.0068, 0.243, 0.4992], ["Ag", "2i", 0.0989, 0.9199, 0.1414], ["Ag", "2i", 0.2901, 0.582, 0.8476], ["Bi", "2i", 0.4953, 0.7475, 0.4949], ["Sb", "2i", 0.172, 0.4187, 0.1722], ["Sb", "2i", 0.3615, 0.0849, 0.8332], ["S", "2i", 0.0229, 0.8008, 0.7991], ["S", "2i", 0.1446, 0.2966, 0.7965], ["S", "2i", 0.2401, 0.5213, 0.462], ["S", "2i", 0.2703, 0.9798, 0.5409], ["S", "2i", 0.3727, 0.7548, 0.1693], ["S", "2i", 0.4434, 0.2666, 0.1851]], "relaxed_in": "r²SCAN", "starting_structure": "a calculated one from the Open Quantum Materials Database"}, "ground_state": {"method": "r²SCAN", "program": "dft", "energy_above_hull_meV_per_atom": 7, "magnetic_order": "none"}, "notes_on_the_results": {"notes": ["Every transition is moved up by 0.51 eV, which without the coupling would make the least direct gap 1.97 eV, as in HSE06. The coupling narrows r²SCAN's least direct gap by 0.34 eV, to 1.12 eV, which the shift makes 1.63 eV. It narrows r²SCAN's band gap by 0.32 eV, and the same change turns the 1.92 eV in HSE06 into 1.61 eV.", "Some polarisation reaches 1 per μm at 1.66 eV, and at 1.76 eV all of them do, a spread of 0.10 eV. The first polarisation lies at 37° from c and the last at 30° from a, 82° apart.", "Up to 9 eV, the mean ε₂, smoothed by 0.1 eV, has a peak of 12 at 3.4 eV.", "Light of 589 nm lies above the direct gap, so the index there is the real part of a complex one, which we haven't tested and which can change fast with the wavelength. The mean index rises by 0.2997 from 656 to 486 nm, for an Abbe number of 10.0, which doesn't count, since the crystal absorbs at or near those wavelengths.", "Sunlight (AM1.5G) offers 25.3 mA/cm² above the band gap of 1.61 eV, of which a film 500 nm thick on a mirror, with no reflection at its front, absorbs 22.3. With only the radiative loss of a perfect absorber with that gap, a film's efficiency would be 26.7%.", "Without the coupling, by the same functional and shift, absorption would reach 1 per μm at 2.10 eV, which is 0.18 eV above its band gap of 1.92 eV; the spread between polarisations would be 0.31 eV; at 589 nm the absorption would be 0.98 per μm and the index 3.66; a film's efficiency would be 19.1%.", "The remaining notes are on the crystal's structure and ground state.", "The ground state's band edges weren't searched for again with spin–orbit coupling, so its gap with that may be too wide."]}, "run_times": {"this_property": ["r²SCAN single point (24 atoms, 18 k-points): 20 s on 4 vCPUs (AMD EPYC).", "HSE06 single point with band energies (24 atoms, 24 k-points, bands at 7 k-points): 47 s on 32 vCPUs (AMD EPYC).", "r²SCAN+SOC single point with band energies (24 atoms, 18 k-points, with a search for the band edges over many further k-points): 35 s on 16 vCPUs (AMD EPYC).", "r²SCAN+SOC single point with independent-particle optics (24 atoms, 18 k-points, 144-point k-mesh for the optics, 484 bands): 7.6 min on 16 vCPUs (AMD EPYC).", "r²SCAN single point with independent-particle optics, 2 runs (24 atoms, 242 bands): 62 s (36 k-points, k·p interpolation between the k-points) and 68 s (18 k-points, 144-point k-mesh for the optics) on 16 vCPUs (AMD EPYC).", "Together these used 3.2 vCPU-hours."]}}